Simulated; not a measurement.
{"formula": "Ag3Au4Ge", "space_group": "I4/mmm", "property": "orbital make-up of the electronic states", "method": {"name": "r²SCAN, with Löwdin's projections of the states", "program": "our DFT code", "known_error": "In our tests on 61 crystals, our DFT code and VASP agreed within 0.05 eV on a centre and 1 point on a share nine times in ten, but another choice of orbitals often changes a share by 10 to 60% of itself, and typically moves a centre by 0.1 eV, or by 0.3 for an early metal's d and 0.7 for a metal's p."}, "notes": ["Our DFT code projects the states on free atoms' orbitals, made orthogonal by Löwdin's method, and our own script averages over energy, so counts and shares are approximate.", "A shell's centre is the mean energy of the middle 80% of its filled states, over all its element's atoms, and its marks are the means around their 10% and 90% points. Its count includes its share of the bonds, so a formally empty shell has one too.", "Energies are from the Fermi level, and states are counted down to −12 eV, or −17 for Ge 4s and Ge 4p. A shell may have gaps between its marks, so its centre is a mean and needn't be a level. Weight in a distant band can pull a mark far out, and the centre too.", "Densities of states are of both spins, and are converged to about 5%, except beside narrow peaks and in dips. Those at the Fermi level are averaged over about 0.1 eV, so beside a steep edge they take in its tail.", "These states are calculated without spin–orbit coupling, which would split Au 5d."], "caution": "Some of these results are doubtful; see the notes after them.", "values": {"filled_shells": {"Ag 4d": {"electrons_per_atom": 9.9, "centre_eV": -4.72, "lower_mark_eV": -6.3, "upper_mark_eV": -3.1}, "Au 5d": {"electrons_per_atom": 9.7, "centre_eV": -4.48, "lower_mark_eV": -6.3, "upper_mark_eV": -2.8}, "Ge 4s": {"electrons_per_atom": 1.8, "centre_eV": -8.2, "lower_mark_eV": -10.6, "upper_mark_eV": -1.7}, "Ge 4p": {"electrons_per_atom": 2.9, "centre_eV": -4.01, "lower_mark_eV": -7.1, "upper_mark_eV": -0.5}}, "states_at_the_fermi_level_per_eV_per_atom": 0.27, "mean_states_per_eV_per_atom_in_ranges_from_the_fermi_level": {"−1.5 to 0 eV": 0.32, "−0.3 to 0 eV": 0.27, "0 to 0.3 eV": 0.34, "0 to 1.5 eV": 0.27}, "shares_at_the_fermi_level_percent": {"Ge 4p": 26, "Au 5d": 16, "Ag 4d": 6, "Ge 4s": 3, "the rest": 50}, "states_at_the_fermi_level_per_eV_per_atom_of_its_element": {"Ag 4d": 0.043, "Au 5d": 0.085, "Ge 4s": 0.062, "Ge 4p": 0.58}}, "structure": {"cell": {"a": 4.197, "c": 15.866}, "sites": [["Ag", "2a", 0, 0, 0], ["Ag", "4e", 0, 0, 0.2487], ["Au", "8g", 0, 0.5, 0.124], ["Ge", "2b", 0, 0, 0.5]], "relaxed_in": "r²SCAN", "starting_structure": "a calculated one from the Alexandria database"}, "ground_state": {"method": "r²SCAN", "program": "our DFT code", "energy_above_hull_meV_per_atom": 84, "magnetic_order": "none"}, "notes_on_the_results": {"notes": ["Within 1.5 eV of the Fermi level the density of states, per eV and atom and averaged over about 0.1 eV, is highest (0.42) at −1.10 eV. Within 1.5 eV of the Fermi level it is lowest (0.22) at +1.10 eV.", "The rest of the states lies in shells that aren't named, such as most elements' outer s, or in no orbital, as between the atoms. At the Fermi level it is so large that the named shells are a poor description. Most metals' empty p shells aren't projected on, so their neighbours' counts and shares take in part of that weight."]}, "run_times": {"this_property": ["Our DFT code, r²SCAN single point with density of states (8 atoms, 9×9×9 k-mesh, 16×16×16 k-mesh for the density of states): 33 s on 16 vCPUs (Intel Xeon)."]}}